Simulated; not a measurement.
{"formula": "BaLaAlS4", "space_group": "P2_1/m", "property": "spin–orbit splittings at the band edges", "method": {"name": "r²SCAN with spin–orbit coupling", "program": "dft", "known_error": "In our tests on 11 semiconductors with no atom heavier than tellurium, r²SCAN's split-off energies were typically 5% under the measured ones (in Carrier and Wei, arXiv:cond-mat/0403409), while its gaps are usually too narrow, and its spin splittings have had only one test against measurement (Sakano et al., arXiv:1205.3005)."}, "notes": ["The bands, and so the gap, were made self-consistent with spin–orbit coupling, with no atom moved.", "The crystal has an inversion, which with time reversal keeps every level twofold, so no band's spins are split.", "Coordinates of k are in the reciprocal axes of the conventional cell.", "The remaining notes are on the crystal's structure and ground state.", "The gap in r²SCAN+rVV10 is typically 20 to 30% too narrow, by our tests."], "values": {"r²SCAN_gap_without_the_coupling_eV": 2.14, "r²SCAN_gap_with_the_coupling_eV": 2.14, "valence_top_at": "Γ", "conduction_bottom_at": "zone-boundary point k = (0.5, 0, 0)", "valence_spin_splitting_meV": 0, "valence_spin_splitting_coefficient_α_eV_Å": 0, "conduction_spin_splitting_meV": 0, "conduction_spin_splitting_coefficient_α_eV_Å": 0}, "structure": {"cell": {"a": 6.647, "b": 6.658, "c": 8.527, "beta": 108.08}, "sites": [["Ba", "2e", 0.2322, 0.25, 0.4328], ["La", "2e", 0.2743, 0.25, 0.9473], ["Al", "2e", 0.7232, 0.25, 0.8118], ["S", "2e", 0.9183, 0.25, 0.6417], ["S", "2e", 0.918, 0.25, 0.0764], ["S", "4f", 0.5046, 0.0058, 0.2352]], "relaxed_in": "r²SCAN+rVV10", "starting_structure": "a calculated one from the Alexandria database"}, "ground_state": {"method": "r²SCAN+rVV10", "program": "dft", "energy_above_hull_meV_per_atom": 1, "magnetic_order": "none"}, "notes_on_the_results": {"notes": ["Without the coupling, neither edge is a threefold level that lies clear of the other bands, so no split-off energy is given."]}, "run_times": {"this_property": ["r²SCAN single point (14 atoms, 24 k-points): 9 s on 4 vCPUs (AMD EPYC).", "r²SCAN single point (14 atoms, 120 k-points): 10 s on 16 vCPUs (AMD EPYC).", "r²SCAN single point with band energies (14 atoms, 24 k-points, bands at 76 k-points): 28 s on 16 vCPUs (Intel Xeon).", "r²SCAN single point with band energies, 2 runs (14 atoms, 24 k-points): 11 s (bands at 20 k-points) and 15 s (bands at 21 k-points) on 4 vCPUs (AMD EPYC).", "r²SCAN+SOC single point with band energies (14 atoms, 24 k-points, with a search for the band edges over many further k-points): 16 s on 16 vCPUs (AMD EPYC).", "Together these used 17 vCPU-minutes."]}}